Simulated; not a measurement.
{"series": "the passivants of one O vacancy (at O134, a vacancy of O) in a stack of amorphous Al₂O₃ on monolayer MoS₂, by the passivant", "what_changes": "the passivant", "about": "These values are gathered from the members' own records, and the series may have further members that aren't given here. A pair of members is compared in the methods that have both. The methods disagree on it if two put it in opposite orders, each by more than any stated margin, and it's otherwise too close to tell if one is within that margin. Signs are counted likewise. A percentage is null where the mean size is within the margin. Agreement between methods doesn't show that they're right.", "quantities": [{"quantity": "the binding energy against the free atoms or radicals, in eV, with the Fermi level at mid-gap in monolayer MoS₂", "methods_and_checks": ["Plane-wave PAW DFT, with waves that fade out about a cutoff of 510 eV and end at 561, the one k-point (¼, ¼, ¼) and 0.01 eV of Gaussian smearing. The meta-GGA r²SCAN and the screened hybrid HSE06 each relaxed all the atoms, at a fixed lattice. In this stack r²SCAN has rVV10 and HSE06 has D3(BJ), and the others have no dispersion. In the model that corrects for periodic images, the sheet has its bulk crystal's permittivities over one layer's spacing, and a further 0.6 Å of vacuum, with smoothed edges, parts it from the insulator on each side. That width was fitted to the far atoms' potentials in 58 charged states of such stacks with glasses, and in five with h-BN. The learned potential PET-MAD proposed the forms. Each defect is in its lowest held charge, and a group such as OH is whole unless a note says otherwise. A layer's band edges are calculated apart, in the same functional on a k-mesh, and lined up by the potential at its inner atoms. They are the bulk material's, and lack a thin layer's confinement, though a monolayer's are those of the lone sheet. A crystal's have r²SCAN's shift from spin–orbit coupling, which nothing else has, and a glass's lie in the tails of its bands. Against 10 measured activation energies of H₂'s reaction with dangling bonds and of the H's loss, with zero-point terms, HSE06 was 0.35 eV off on average (16% of their size). That missed our marks, but beat predicting no change between like cases. The others' mean misses were: HISS 0.36 eV (17%), r²SCAN 0.39 eV (18%). At the Si and Ge of a channel, its barriers counted from H₂ in the gas were on average 0.33 eV too low (21%), and its energies to free an H atom 0.48 eV too high (18%). Some of the measured barriers count from H₂ dissolved in the oxide, which could move that first error by 0.1 eV (6%) either way. Those are all in Si, SiGe, SiC or SiO₂, and no other material's, passivant's or step's energy was checked. r²SCAN's anharmonic X–H stretches were on average 2.6% from 12 measured ones, some of them on free surfaces. That failed our check, as it did no better between like cases than predicting no change. Against 10 measured levels of dangling bonds at Si and SiC under SiO₂, HSE06 was 0.58 eV off on average (28% of the gap). That failed our check, as it did no better between like cases than predicting no change. On Si its +1/0 levels were on average 0.31 eV too low (28%), and its 0/−1 levels 0.13 eV too high (12%). On SiC those of a C adatom over a second-layer C, which may not be the measured centre, were 2.01 eV too high (62%). Against 46 measured levels of main-group defects in bulk crystals, placed in the middle of such stacks' channels, HSE06 gave a value for 43, and was 0.13 eV off on average (7% of the gap). That missed our marks, but beat predicting no change between like cases. Against 24 measured levels of transition metals placed likewise, HSE06 was 0.18 eV off on average (13% of the gap). That passed our check. Against 9 measured levels in insulators, which are less surely assigned, HSE06 gave a value for 7, and was 0.54 eV off on average (8% of the insulator's calculated gap), mostly too low. That missed our marks, but beat predicting no change between like cases. Against 36 measured valence offsets at insulators, HSE06 was 0.73 eV off on average (36% of their size), mostly too low. That missed our marks, but beat predicting no change between like cases. HSE06's isotropic hyperfine couplings were a median of 22% from 9 measured ones. That missed our marks, but beat predicting no change between like cases. For amorphous Al₂O₃ on monolayer MoS₂, the HSE06 barrier for holes from MoS₂ into amorphous Al₂O₃, as a mean over its interfaces, is 2.48 eV (75%) under one laboratory's measurement, which was probably on sapphire. On amorphous Al₂O₃ on monolayer MoS₂: The disorder of so small a cell leaves a built-in field of about 0.4 V/nm in the film, in HSE06, which shifts its levels with depth."], "members": [{"member": "2 F", "note": "At mid-gap HSE06 has the charge +2 when bare, and 0 with the passivant. Bare: In HSE06's charge +2 the atoms that have moved or rebonded reach nearly or right across the cell, so that form may need its own periodic images. Bare: In HSE06's charge +2 the stack has rebonded well beyond the defect, and an atom over 5 Å away has moved by over 1 Å. Its energy and levels include that rearrangement. Bare: In HSE06's charge +2 the whole sheet has slid along the film, as only so small a cell allows. That is in its energy.", "HSE06": 8.87, "HISS": 8.49, "r²SCAN": 9.55}, {"member": "2 H", "note": "At mid-gap HSE06 has the charge +2 when bare, and +4 with the passivant. Bare: In HSE06's charge +2 the atoms that have moved or rebonded reach nearly or right across the cell, so that form may need its own periodic images. In HSE06's charge +4 the passivant has left the vacancy's neighbours, and bonds only to O136 and O152. That charge's energies and levels are those of the open vacancy with the passivant beside it. Bare: In HSE06's charge +2 the stack has rebonded well beyond the defect, and an atom over 5 Å away has moved by over 1 Å. Its energy and levels include that rearrangement. Bare: In HSE06's charge +2 the whole sheet has slid along the film, as only so small a cell allows. That is in its energy. With the passivant: In HSE06's charge +4 the stack has rebonded well beyond the defect, and an atom over 5 Å away has moved by over 1 Å. Its energy and levels include that rearrangement. With the passivant: In HSE06's charge +4 the whole sheet has slid along the film, as only so small a cell allows. That is in its energy. With the passivant: In HSE06's charge 0 one of the stack's own H atoms has left its bond (O146–H205) to form H₂, which makes another defect. Its energy and levels include that reaction. With the passivant: In HSE06 the far atoms' potential fits the model of charge +4 poorly, so its correction is less sure.", "HSE06": 5.95, "HISS": 6.06, "r²SCAN": 5.58}, {"member": "Cl", "note": "At mid-gap HSE06 has the charge +2 when bare, and +1 with the passivant. Bare: In HSE06's charge +2 the atoms that have moved or rebonded reach nearly or right across the cell, so that form may need its own periodic images. Bare: In HSE06's charge +2 the stack has rebonded well beyond the defect, and an atom over 5 Å away has moved by over 1 Å. Its energy and levels include that rearrangement. Bare: In HSE06's charge +2 the whole sheet has slid along the film, as only so small a cell allows. That is in its energy.", "HSE06": 3.28, "HISS": 2.68, "r²SCAN": 3.27}, {"member": "F", "note": "At mid-gap HSE06 has the charge +2 when bare, and +1 with the passivant. Bare: In HSE06's charge +2 the atoms that have moved or rebonded reach nearly or right across the cell, so that form may need its own periodic images. Bare: In HSE06's charge +2 the stack has rebonded well beyond the defect, and an atom over 5 Å away has moved by over 1 Å. Its energy and levels include that rearrangement. Bare: In HSE06's charge +2 the whole sheet has slid along the film, as only so small a cell allows. That is in its energy.", "HSE06": 5.09, "HISS": 4.93, "r²SCAN": 5.37}, {"member": "H", "note": "At mid-gap HSE06 has the charge +2 when bare, and +3 with the passivant. Bare: In HSE06's charge +2 the atoms that have moved or rebonded reach nearly or right across the cell, so that form may need its own periodic images. In HSE06's charge +3 the passivant has left the vacancy's neighbours, and bonds only to O136. That charge's energies and levels are those of the open vacancy with the passivant beside it. Bare: In HSE06's charge +2 the stack has rebonded well beyond the defect, and an atom over 5 Å away has moved by over 1 Å. Its energy and levels include that rearrangement. Bare: In HSE06's charge +2 the whole sheet has slid along the film, as only so small a cell allows. That is in its energy. With the passivant: In HSE06's charge +3 the stack has rebonded well beyond the defect, and an atom over 5 Å away has moved by over 1 Å. Its energy and levels include that rearrangement. With the passivant: In HSE06's charge +3 the whole sheet has slid along the film, as only so small a cell allows. That is in its energy. With the passivant: In HSE06 the far atoms' potential fits the model of charge +3 poorly, so its correction is less sure.", "HSE06": 3.2, "HISS": 3.28, "r²SCAN": 3.04}, {"member": "N", "note": "At mid-gap HSE06 has the charge +2 when bare, and +1 with the passivant. Bare: In HSE06's charge +2 the atoms that have moved or rebonded reach nearly or right across the cell, so that form may need its own periodic images. In HSE06's charge +5 the passivant has left the vacancy's neighbours, and bonds only to O115 and S43. That charge's energies and levels are those of the open vacancy with the passivant beside it. Bare: In HSE06's charge +2 the stack has rebonded well beyond the defect, and an atom over 5 Å away has moved by over 1 Å. Its energy and levels include that rearrangement. Bare: In HSE06's charge +2 the whole sheet has slid along the film, as only so small a cell allows. That is in its energy. With the passivant: In HSE06 these atoms have left their sites in the clean stack, by up to 3.3 Å: in charge +5, +4 and +3, Al90 and O115. The energies and levels of such a charge include that rearrangement. With the passivant: In charge +2 and +1 the atoms ended in different forms in HSE06 and r²SCAN, so part of their difference is one of structure. With the passivant: In HSE06's charge +5, +4, +3 and +2 the stack has rebonded well beyond the defect, and an atom over 5 Å away has moved by over 1 Å. Its energy and levels include that rearrangement. With the passivant: In HSE06's charge +5, +4, +3, +2 and +1 the whole sheet has slid along the film, as only so small a cell allows. That is in its energy. With the passivant: In HSE06's charge +2 one of the stack's own H atoms has left its bond (O191–H204), which makes another defect. Its energy and levels include that reaction. With the passivant: In HSE06 the far atoms' potential fits the model of charge +5, +4 and +3 poorly, so its correction is less sure.", "HSE06": 2.65, "HISS": 1.87, "r²SCAN": 2.76}, {"member": "NH", "note": "At mid-gap HSE06 has the charge +2 when bare, and 0 with the passivant. Bare: In HSE06's charge +2 the atoms that have moved or rebonded reach nearly or right across the cell, so that form may need its own periodic images. In HSE06's charge +6 the group has come apart, as H212 has left it. In HSE06's charge +6 the passivant has left the vacancy's neighbours, and bonds only to O115 and O154. That charge's energies and levels are those of the open vacancy with the passivant beside it. In HSE06's charge +5 the group has come apart, as H212 has left it. In HSE06's charge +5 the passivant has left the vacancy's neighbours, and bonds only to O115 and O154. That charge's energies and levels are those of the open vacancy with the passivant beside it. In HSE06's charge +4 the group has come apart, as H212 has left it. Bare: In HSE06's charge +2 the stack has rebonded well beyond the defect, and an atom over 5 Å away has moved by over 1 Å. Its energy and levels include that rearrangement. Bare: In HSE06's charge +2 the whole sheet has slid along the film, as only so small a cell allows. That is in its energy. With the passivant: In HSE06's charge +6, +5 and +4 the stack has rebonded well beyond the defect, and an atom over 5 Å away has moved by over 1 Å. Its energy and levels include that rearrangement. With the passivant: In HSE06's charge +6, +5 and +4 one of the stack's own H atoms has left its bond (O191–H204), which makes another defect. Its energy and levels include that reaction. With the passivant: In HSE06 the far atoms' potential fits the model of charge +6, +5 and +4 poorly, so its correction is less sure.", "HSE06": 3.67, "HISS": 3.04, "r²SCAN": 3.86}], "agreement": {"margin": 0.05, "all methods": {"on_each_member's_sign": {"agree": 7, "disagree": 0}, "on_each_pair's_order": {"agree": 19, "disagree": 2}}, "HISS against HSE06": {"on_each_member's_sign": {"agree": 7, "disagree": 0}, "on_each_pair's_order": {"agree": 19, "disagree": 2}, "mean_difference": -0.337, "mean_absolute_difference_as_percent_of_the_mean_size": 8.4, "mean_absolute_difference_in_changes_between_members_as_percent_of_their_mean_size": 17.4}, "r²SCAN against HSE06": {"on_each_member's_sign": {"agree": 7, "disagree": 0}, "on_each_pair's_order": {"agree": 21, "disagree": 0}, "mean_difference": 0.103, "mean_absolute_difference_as_percent_of_the_mean_size": 5.5, "mean_absolute_difference_in_changes_between_members_as_percent_of_their_mean_size": 16.3}}}, {"quantity": "the energy that passivation takes up, in eV, with atoms exchanged with their elements and the Fermi level at mid-gap in monolayer MoS₂"}, {"quantity": "the level +3/+2 with the passivant, in eV over the valence edge of monolayer MoS₂", "methods_and_checks": ["Plane-wave PAW DFT, with waves that fade out about a cutoff of 510 eV and end at 561, the one k-point (¼, ¼, ¼) and 0.01 eV of Gaussian smearing. The meta-GGA r²SCAN and the screened hybrid HSE06 each relaxed all the atoms, at a fixed lattice. In this stack r²SCAN has rVV10 and HSE06 has D3(BJ), and the others have no dispersion. In the model that corrects for periodic images, the sheet has its bulk crystal's permittivities over one layer's spacing, and a further 0.6 Å of vacuum, with smoothed edges, parts it from the insulator on each side. That width was fitted to the far atoms' potentials in 58 charged states of such stacks with glasses, and in five with h-BN. The learned potential PET-MAD proposed the forms. Each defect is in its lowest held charge, and a group such as OH is whole unless a note says otherwise. A layer's band edges are calculated apart, in the same functional on a k-mesh, and lined up by the potential at its inner atoms. They are the bulk material's, and lack a thin layer's confinement, though a monolayer's are those of the lone sheet. A crystal's have r²SCAN's shift from spin–orbit coupling, which nothing else has, and a glass's lie in the tails of its bands. Against 10 measured activation energies of H₂'s reaction with dangling bonds and of the H's loss, with zero-point terms, HSE06 was 0.35 eV off on average (16% of their size). That missed our marks, but beat predicting no change between like cases. The others' mean misses were: HISS 0.36 eV (17%), r²SCAN 0.39 eV (18%). At the Si and Ge of a channel, its barriers counted from H₂ in the gas were on average 0.33 eV too low (21%), and its energies to free an H atom 0.48 eV too high (18%). Some of the measured barriers count from H₂ dissolved in the oxide, which could move that first error by 0.1 eV (6%) either way. Those are all in Si, SiGe, SiC or SiO₂, and no other material's, passivant's or step's energy was checked. r²SCAN's anharmonic X–H stretches were on average 2.6% from 12 measured ones, some of them on free surfaces. That failed our check, as it did no better between like cases than predicting no change. Against 10 measured levels of dangling bonds at Si and SiC under SiO₂, HSE06 was 0.58 eV off on average (28% of the gap). That failed our check, as it did no better between like cases than predicting no change. On Si its +1/0 levels were on average 0.31 eV too low (28%), and its 0/−1 levels 0.13 eV too high (12%). On SiC those of a C adatom over a second-layer C, which may not be the measured centre, were 2.01 eV too high (62%). Against 46 measured levels of main-group defects in bulk crystals, placed in the middle of such stacks' channels, HSE06 gave a value for 43, and was 0.13 eV off on average (7% of the gap). That missed our marks, but beat predicting no change between like cases. Against 24 measured levels of transition metals placed likewise, HSE06 was 0.18 eV off on average (13% of the gap). That passed our check. Against 9 measured levels in insulators, which are less surely assigned, HSE06 gave a value for 7, and was 0.54 eV off on average (8% of the insulator's calculated gap), mostly too low. That missed our marks, but beat predicting no change between like cases. Against 36 measured valence offsets at insulators, HSE06 was 0.73 eV off on average (36% of their size), mostly too low. That missed our marks, but beat predicting no change between like cases. HSE06's isotropic hyperfine couplings were a median of 22% from 9 measured ones. That missed our marks, but beat predicting no change between like cases. For amorphous Al₂O₃ on monolayer MoS₂, the HSE06 barrier for holes from MoS₂ into amorphous Al₂O₃, as a mean over its interfaces, is 2.48 eV (75%) under one laboratory's measurement, which was probably on sapphire. On amorphous Al₂O₃ on monolayer MoS₂: The disorder of so small a cell leaves a built-in field of about 0.4 V/nm in the film, in HSE06, which shifts its levels with depth."], "members": [{"member": "2 N in place of 2 O beside it", "note": "In HSE06 these two charges are never the lowest together. Bare: In HSE06's charge +2 the stack has rebonded well beyond the defect, and an atom over 5 Å away has moved by over 1 Å. Its energy and levels include that rearrangement. Bare: In HSE06's charge +2 the whole sheet has slid along the film, as only so small a cell allows. That is in its energy. With the passivant: In HSE06 these atoms have left their sites in the clean stack, by up to 2.5 Å: in charge +3, N212, Al90 and O117; in charge +2, +1 and 0, Al90. The energies and levels of such a charge include that rearrangement. ", "r²SCAN": 0.05}, {"member": "N", "note": "In HSE06 these two charges are never the lowest together. In HSE06's charge +5 the passivant has left the vacancy's neighbours, and bonds only to O115 and S43. That charge's energies and levels are those of the open vacancy with the passivant beside it. Bare: In HSE06's charge +2 the stack has rebonded well beyond the defect, and an atom over 5 Å away has moved by over 1 Å. Its energy and levels include that rearrangement. Bare: In HSE06's charge +2 the whole sheet has slid along the film, as only so small a cell allows. That is in its energy. With the passivant: In HSE06 these atoms have left their sites in the clean stack, by up to 3.3 Å: in charge +5, +4 and +3, Al90 and O115. The energies and levels of such a charge include that rearrangement. With the passivant: In charge +2 and +1 the atoms ended in different forms in HSE06 and r²SCAN, so part of their difference is one of structure. With the passivant: In HSE06's charge +5, +4, +3 and +2 the stack has rebonded well beyond the defect, and an atom over 5 Å away has moved by over 1 Å. Its energy and levels include that rearrangement. With the passivant: In HSE06's charge +5, +4, +3, +2 and +1 the whole sheet has slid along the film, as only so small a cell allows. That is in its energy. With the passivant: In HSE06's charge +2 one of the stack's own H atoms has left its bond (O191–H204), which makes another defect. Its energy and levels include that reaction. With the passivant: In HSE06 the far atoms' potential fits the model of charge +5, +4 and +3 poorly, so its correction is less sure.", "HSE06": 0.66, "HISS": 1.17, "TASK": 1.53, "r²SCAN": 1.21}]}, {"quantity": "the level +3/+1 with the passivant, in eV over the valence edge of monolayer MoS₂", "methods_and_checks": ["Plane-wave PAW DFT, with waves that fade out about a cutoff of 510 eV and end at 561, the one k-point (¼, ¼, ¼) and 0.01 eV of Gaussian smearing. The meta-GGA r²SCAN and the screened hybrid HSE06 each relaxed all the atoms, at a fixed lattice. In this stack r²SCAN has rVV10 and HSE06 has D3(BJ), and the others have no dispersion. In the model that corrects for periodic images, the sheet has its bulk crystal's permittivities over one layer's spacing, and a further 0.6 Å of vacuum, with smoothed edges, parts it from the insulator on each side. That width was fitted to the far atoms' potentials in 58 charged states of such stacks with glasses, and in five with h-BN. The learned potential PET-MAD proposed the forms. Each defect is in its lowest held charge, and a group such as OH is whole unless a note says otherwise. A layer's band edges are calculated apart, in the same functional on a k-mesh, and lined up by the potential at its inner atoms. They are the bulk material's, and lack a thin layer's confinement, though a monolayer's are those of the lone sheet. A crystal's have r²SCAN's shift from spin–orbit coupling, which nothing else has, and a glass's lie in the tails of its bands. Against 10 measured activation energies of H₂'s reaction with dangling bonds and of the H's loss, with zero-point terms, HSE06 was 0.35 eV off on average (16% of their size). That missed our marks, but beat predicting no change between like cases. The others' mean misses were: HISS 0.36 eV (17%), r²SCAN 0.39 eV (18%). At the Si and Ge of a channel, its barriers counted from H₂ in the gas were on average 0.33 eV too low (21%), and its energies to free an H atom 0.48 eV too high (18%). Some of the measured barriers count from H₂ dissolved in the oxide, which could move that first error by 0.1 eV (6%) either way. Those are all in Si, SiGe, SiC or SiO₂, and no other material's, passivant's or step's energy was checked. r²SCAN's anharmonic X–H stretches were on average 2.6% from 12 measured ones, some of them on free surfaces. That failed our check, as it did no better between like cases than predicting no change. Against 10 measured levels of dangling bonds at Si and SiC under SiO₂, HSE06 was 0.58 eV off on average (28% of the gap). That failed our check, as it did no better between like cases than predicting no change. On Si its +1/0 levels were on average 0.31 eV too low (28%), and its 0/−1 levels 0.13 eV too high (12%). On SiC those of a C adatom over a second-layer C, which may not be the measured centre, were 2.01 eV too high (62%). Against 46 measured levels of main-group defects in bulk crystals, placed in the middle of such stacks' channels, HSE06 gave a value for 43, and was 0.13 eV off on average (7% of the gap). That missed our marks, but beat predicting no change between like cases. Against 24 measured levels of transition metals placed likewise, HSE06 was 0.18 eV off on average (13% of the gap). That passed our check. Against 9 measured levels in insulators, which are less surely assigned, HSE06 gave a value for 7, and was 0.54 eV off on average (8% of the insulator's calculated gap), mostly too low. That missed our marks, but beat predicting no change between like cases. Against 36 measured valence offsets at insulators, HSE06 was 0.73 eV off on average (36% of their size), mostly too low. That missed our marks, but beat predicting no change between like cases. HSE06's isotropic hyperfine couplings were a median of 22% from 9 measured ones. That missed our marks, but beat predicting no change between like cases. For amorphous Al₂O₃ on monolayer MoS₂, the HSE06 barrier for holes from MoS₂ into amorphous Al₂O₃, as a mean over its interfaces, is 2.48 eV (75%) under one laboratory's measurement, which was probably on sapphire. On amorphous Al₂O₃ on monolayer MoS₂: The disorder of so small a cell leaves a built-in field of about 0.4 V/nm in the film, in HSE06, which shifts its levels with depth."], "members": [{"member": "2 N in place of 2 O beside it", "note": "Bare: In HSE06's charge +2 the stack has rebonded well beyond the defect, and an atom over 5 Å away has moved by over 1 Å. Its energy and levels include that rearrangement. Bare: In HSE06's charge +2 the whole sheet has slid along the film, as only so small a cell allows. That is in its energy. With the passivant: In HSE06 these atoms have left their sites in the clean stack, by up to 2.5 Å: in charge +3, N212, Al90 and O117; in charge +2, +1 and 0, Al90. The energies and levels of such a charge include that rearrangement. ", "r²SCAN": 0.07}, {"member": "H", "note": "In HSE06's charge +3 the passivant has left the vacancy's neighbours, and bonds only to O136. That charge's energies and levels are those of the open vacancy with the passivant beside it. Bare: In HSE06's charge +2 the stack has rebonded well beyond the defect, and an atom over 5 Å away has moved by over 1 Å. Its energy and levels include that rearrangement. Bare: In HSE06's charge +2 the whole sheet has slid along the film, as only so small a cell allows. That is in its energy. With the passivant: In HSE06's charge +3 the stack has rebonded well beyond the defect, and an atom over 5 Å away has moved by over 1 Å. Its energy and levels include that rearrangement. With the passivant: In HSE06's charge +3 the whole sheet has slid along the film, as only so small a cell allows. That is in its energy. With the passivant: In HSE06 the far atoms' potential fits the model of charge +3 poorly, so its correction is less sure.", "HSE06": 1.9, "HISS": 2.08, "TASK": 1.93, "r²SCAN": 1.58}, {"member": "N", "note": "In HSE06's charge +5 the passivant has left the vacancy's neighbours, and bonds only to O115 and S43. That charge's energies and levels are those of the open vacancy with the passivant beside it. Bare: In HSE06's charge +2 the stack has rebonded well beyond the defect, and an atom over 5 Å away has moved by over 1 Å. Its energy and levels include that rearrangement. Bare: In HSE06's charge +2 the whole sheet has slid along the film, as only so small a cell allows. That is in its energy. With the passivant: In HSE06 these atoms have left their sites in the clean stack, by up to 3.3 Å: in charge +5, +4 and +3, Al90 and O115. The energies and levels of such a charge include that rearrangement. With the passivant: In charge +2 and +1 the atoms ended in different forms in HSE06 and r²SCAN, so part of their difference is one of structure. With the passivant: In HSE06's charge +5, +4, +3 and +2 the stack has rebonded well beyond the defect, and an atom over 5 Å away has moved by over 1 Å. Its energy and levels include that rearrangement. With the passivant: In HSE06's charge +5, +4, +3, +2 and +1 the whole sheet has slid along the film, as only so small a cell allows. That is in its energy. With the passivant: In HSE06's charge +2 one of the stack's own H atoms has left its bond (O191–H204), which makes another defect. Its energy and levels include that reaction. With the passivant: In HSE06 the far atoms' potential fits the model of charge +5, +4 and +3 poorly, so its correction is less sure.", "HISS": 0.8, "TASK": 0.92, "r²SCAN": 0.09}]}, {"quantity": "the level +2/+1 with the passivant, in eV over the valence edge of monolayer MoS₂", "methods_and_checks": ["Plane-wave PAW DFT, with waves that fade out about a cutoff of 510 eV and end at 561, the one k-point (¼, ¼, ¼) and 0.01 eV of Gaussian smearing. The meta-GGA r²SCAN and the screened hybrid HSE06 each relaxed all the atoms, at a fixed lattice. In this stack r²SCAN has rVV10 and HSE06 has D3(BJ), and the others have no dispersion. In the model that corrects for periodic images, the sheet has its bulk crystal's permittivities over one layer's spacing, and a further 0.6 Å of vacuum, with smoothed edges, parts it from the insulator on each side. That width was fitted to the far atoms' potentials in 58 charged states of such stacks with glasses, and in five with h-BN. The learned potential PET-MAD proposed the forms. Each defect is in its lowest held charge, and a group such as OH is whole unless a note says otherwise. A layer's band edges are calculated apart, in the same functional on a k-mesh, and lined up by the potential at its inner atoms. They are the bulk material's, and lack a thin layer's confinement, though a monolayer's are those of the lone sheet. A crystal's have r²SCAN's shift from spin–orbit coupling, which nothing else has, and a glass's lie in the tails of its bands. Against 10 measured activation energies of H₂'s reaction with dangling bonds and of the H's loss, with zero-point terms, HSE06 was 0.35 eV off on average (16% of their size). That missed our marks, but beat predicting no change between like cases. The others' mean misses were: HISS 0.36 eV (17%), r²SCAN 0.39 eV (18%). At the Si and Ge of a channel, its barriers counted from H₂ in the gas were on average 0.33 eV too low (21%), and its energies to free an H atom 0.48 eV too high (18%). Some of the measured barriers count from H₂ dissolved in the oxide, which could move that first error by 0.1 eV (6%) either way. Those are all in Si, SiGe, SiC or SiO₂, and no other material's, passivant's or step's energy was checked. r²SCAN's anharmonic X–H stretches were on average 2.6% from 12 measured ones, some of them on free surfaces. That failed our check, as it did no better between like cases than predicting no change. Against 10 measured levels of dangling bonds at Si and SiC under SiO₂, HSE06 was 0.58 eV off on average (28% of the gap). That failed our check, as it did no better between like cases than predicting no change. On Si its +1/0 levels were on average 0.31 eV too low (28%), and its 0/−1 levels 0.13 eV too high (12%). On SiC those of a C adatom over a second-layer C, which may not be the measured centre, were 2.01 eV too high (62%). Against 46 measured levels of main-group defects in bulk crystals, placed in the middle of such stacks' channels, HSE06 gave a value for 43, and was 0.13 eV off on average (7% of the gap). That missed our marks, but beat predicting no change between like cases. Against 24 measured levels of transition metals placed likewise, HSE06 was 0.18 eV off on average (13% of the gap). That passed our check. Against 9 measured levels in insulators, which are less surely assigned, HSE06 gave a value for 7, and was 0.54 eV off on average (8% of the insulator's calculated gap), mostly too low. That missed our marks, but beat predicting no change between like cases. Against 36 measured valence offsets at insulators, HSE06 was 0.73 eV off on average (36% of their size), mostly too low. That missed our marks, but beat predicting no change between like cases. HSE06's isotropic hyperfine couplings were a median of 22% from 9 measured ones. That missed our marks, but beat predicting no change between like cases. For amorphous Al₂O₃ on monolayer MoS₂, the HSE06 barrier for holes from MoS₂ into amorphous Al₂O₃, as a mean over its interfaces, is 2.48 eV (75%) under one laboratory's measurement, which was probably on sapphire. On amorphous Al₂O₃ on monolayer MoS₂: The disorder of so small a cell leaves a built-in field of about 0.4 V/nm in the film, in HSE06, which shifts its levels with depth."], "members": [{"member": "2 N in place of 2 O beside it", "note": "In HSE06 these two charges are never the lowest together. Bare: In HSE06's charge +2 the stack has rebonded well beyond the defect, and an atom over 5 Å away has moved by over 1 Å. Its energy and levels include that rearrangement. Bare: In HSE06's charge +2 the whole sheet has slid along the film, as only so small a cell allows. That is in its energy. With the passivant: In HSE06 these atoms have left their sites in the clean stack, by up to 2.5 Å: in charge +3, N212, Al90 and O117; in charge +2, +1 and 0, Al90. The energies and levels of such a charge include that rearrangement. ", "HSE06": 0.24, "HISS": 0.41, "TASK": 0.02, "r²SCAN": 0.1}, {"member": "N", "note": "In HSE06 these two charges are never the lowest together. In HSE06's charge +5 the passivant has left the vacancy's neighbours, and bonds only to O115 and S43. That charge's energies and levels are those of the open vacancy with the passivant beside it. Bare: In HSE06's charge +2 the stack has rebonded well beyond the defect, and an atom over 5 Å away has moved by over 1 Å. Its energy and levels include that rearrangement. Bare: In HSE06's charge +2 the whole sheet has slid along the film, as only so small a cell allows. That is in its energy. With the passivant: In HSE06 these atoms have left their sites in the clean stack, by up to 3.3 Å: in charge +5, +4 and +3, Al90 and O115. The energies and levels of such a charge include that rearrangement. With the passivant: In charge +2 and +1 the atoms ended in different forms in HSE06 and r²SCAN, so part of their difference is one of structure. With the passivant: In HSE06's charge +5, +4, +3 and +2 the stack has rebonded well beyond the defect, and an atom over 5 Å away has moved by over 1 Å. Its energy and levels include that rearrangement. With the passivant: In HSE06's charge +5, +4, +3, +2 and +1 the whole sheet has slid along the film, as only so small a cell allows. That is in its energy. With the passivant: In HSE06's charge +2 one of the stack's own H atoms has left its bond (O191–H204), which makes another defect. Its energy and levels include that reaction. With the passivant: In HSE06 the far atoms' potential fits the model of charge +5, +4 and +3 poorly, so its correction is less sure.", "HSE06": 0.31, "HISS": 0.42, "TASK": 0.3, "r²SCAN": -1.03}], "agreement": {"margin": 0.05, "HISS against HSE06": {"on_each_member's_sign": {"agree": 2, "disagree": 0}, "on_each_pair's_order": {"agree": 0, "disagree": 0, "too_close_to_tell": 1}, "mean_difference": 0.14, "mean_absolute_difference_as_percent_of_the_mean_size": 50.9, "mean_absolute_difference_in_changes_between_members_as_percent_of_their_mean_size": 85.7}, "TASK against HSE06": {"on_each_member's_sign": {"agree": 1, "disagree": 0, "too_close_to_tell": 1}, "on_each_pair's_order": {"agree": 1, "disagree": 0}, "mean_difference": -0.115, "mean_absolute_difference_as_percent_of_the_mean_size": 41.8, "mean_absolute_difference_in_changes_between_members_as_percent_of_their_mean_size": 300.0}, "r²SCAN against HSE06": {"on_each_member's_sign": {"agree": 1, "disagree": 1}, "on_each_pair's_order": {"agree": 0, "disagree": 1}, "mean_difference": -0.74, "mean_absolute_difference_as_percent_of_the_mean_size": 269.1, "mean_absolute_difference_in_changes_between_members_as_percent_of_their_mean_size": 1714.3}}}, {"quantity": "the level +1/0 with the passivant, in eV over the valence edge of monolayer MoS₂", "methods_and_checks": ["Plane-wave PAW DFT, with waves that fade out about a cutoff of 510 eV and end at 561, the one k-point (¼, ¼, ¼) and 0.01 eV of Gaussian smearing. The meta-GGA r²SCAN and the screened hybrid HSE06 each relaxed all the atoms, at a fixed lattice. In this stack r²SCAN has rVV10 and HSE06 has D3(BJ), and the others have no dispersion. In the model that corrects for periodic images, the sheet has its bulk crystal's permittivities over one layer's spacing, and a further 0.6 Å of vacuum, with smoothed edges, parts it from the insulator on each side. That width was fitted to the far atoms' potentials in 58 charged states of such stacks with glasses, and in five with h-BN. The learned potential PET-MAD proposed the forms. Each defect is in its lowest held charge, and a group such as OH is whole unless a note says otherwise. A layer's band edges are calculated apart, in the same functional on a k-mesh, and lined up by the potential at its inner atoms. They are the bulk material's, and lack a thin layer's confinement, though a monolayer's are those of the lone sheet. A crystal's have r²SCAN's shift from spin–orbit coupling, which nothing else has, and a glass's lie in the tails of its bands. Against 10 measured activation energies of H₂'s reaction with dangling bonds and of the H's loss, with zero-point terms, HSE06 was 0.35 eV off on average (16% of their size). That missed our marks, but beat predicting no change between like cases. The others' mean misses were: HISS 0.36 eV (17%), r²SCAN 0.39 eV (18%). At the Si and Ge of a channel, its barriers counted from H₂ in the gas were on average 0.33 eV too low (21%), and its energies to free an H atom 0.48 eV too high (18%). Some of the measured barriers count from H₂ dissolved in the oxide, which could move that first error by 0.1 eV (6%) either way. Those are all in Si, SiGe, SiC or SiO₂, and no other material's, passivant's or step's energy was checked. r²SCAN's anharmonic X–H stretches were on average 2.6% from 12 measured ones, some of them on free surfaces. That failed our check, as it did no better between like cases than predicting no change. Against 10 measured levels of dangling bonds at Si and SiC under SiO₂, HSE06 was 0.58 eV off on average (28% of the gap). That failed our check, as it did no better between like cases than predicting no change. On Si its +1/0 levels were on average 0.31 eV too low (28%), and its 0/−1 levels 0.13 eV too high (12%). On SiC those of a C adatom over a second-layer C, which may not be the measured centre, were 2.01 eV too high (62%). Against 46 measured levels of main-group defects in bulk crystals, placed in the middle of such stacks' channels, HSE06 gave a value for 43, and was 0.13 eV off on average (7% of the gap). That missed our marks, but beat predicting no change between like cases. Against 24 measured levels of transition metals placed likewise, HSE06 was 0.18 eV off on average (13% of the gap). That passed our check. Against 9 measured levels in insulators, which are less surely assigned, HSE06 gave a value for 7, and was 0.54 eV off on average (8% of the insulator's calculated gap), mostly too low. That missed our marks, but beat predicting no change between like cases. Against 36 measured valence offsets at insulators, HSE06 was 0.73 eV off on average (36% of their size), mostly too low. That missed our marks, but beat predicting no change between like cases. HSE06's isotropic hyperfine couplings were a median of 22% from 9 measured ones. That missed our marks, but beat predicting no change between like cases. For amorphous Al₂O₃ on monolayer MoS₂, the HSE06 barrier for holes from MoS₂ into amorphous Al₂O₃, as a mean over its interfaces, is 2.48 eV (75%) under one laboratory's measurement, which was probably on sapphire. On amorphous Al₂O₃ on monolayer MoS₂: The disorder of so small a cell leaves a built-in field of about 0.4 V/nm in the film, in HSE06, which shifts its levels with depth."], "members": [{"member": "2 N in place of 2 O beside it", "note": "Bare: In HSE06's charge +2 the stack has rebonded well beyond the defect, and an atom over 5 Å away has moved by over 1 Å. Its energy and levels include that rearrangement. Bare: In HSE06's charge +2 the whole sheet has slid along the film, as only so small a cell allows. That is in its energy. With the passivant: In HSE06 these atoms have left their sites in the clean stack, by up to 2.5 Å: in charge +3, N212, Al90 and O117; in charge +2, +1 and 0, Al90. The energies and levels of such a charge include that rearrangement. ", "HSE06": 1.32, "HISS": 1.59, "TASK": 1.11, "r²SCAN": 1.04}, {"member": "N", "note": "In HSE06's charge +5 the passivant has left the vacancy's neighbours, and bonds only to O115 and S43. That charge's energies and levels are those of the open vacancy with the passivant beside it. Bare: In HSE06's charge +2 the stack has rebonded well beyond the defect, and an atom over 5 Å away has moved by over 1 Å. Its energy and levels include that rearrangement. Bare: In HSE06's charge +2 the whole sheet has slid along the film, as only so small a cell allows. That is in its energy. With the passivant: In HSE06 these atoms have left their sites in the clean stack, by up to 3.3 Å: in charge +5, +4 and +3, Al90 and O115. The energies and levels of such a charge include that rearrangement. With the passivant: In charge +2 and +1 the atoms ended in different forms in HSE06 and r²SCAN, so part of their difference is one of structure. With the passivant: In HSE06's charge +5, +4, +3 and +2 the stack has rebonded well beyond the defect, and an atom over 5 Å away has moved by over 1 Å. Its energy and levels include that rearrangement. With the passivant: In HSE06's charge +5, +4, +3, +2 and +1 the whole sheet has slid along the film, as only so small a cell allows. That is in its energy. With the passivant: In HSE06's charge +2 one of the stack's own H atoms has left its bond (O191–H204), which makes another defect. Its energy and levels include that reaction. With the passivant: In HSE06 the far atoms' potential fits the model of charge +5, +4 and +3 poorly, so its correction is less sure.", "HSE06": 1.22, "HISS": 1.01, "TASK": 0.21, "r²SCAN": 0.8}, {"member": "NH", "note": "In HSE06 these two charges are never the lowest together. In HSE06's charge +6 the group has come apart, as H212 has left it. In HSE06's charge +6 the passivant has left the vacancy's neighbours, and bonds only to O115 and O154. That charge's energies and levels are those of the open vacancy with the passivant beside it. In HSE06's charge +5 the group has come apart, as H212 has left it. In HSE06's charge +5 the passivant has left the vacancy's neighbours, and bonds only to O115 and O154. That charge's energies and levels are those of the open vacancy with the passivant beside it. In HSE06's charge +4 the group has come apart, as H212 has left it. Bare: In HSE06's charge +2 the stack has rebonded well beyond the defect, and an atom over 5 Å away has moved by over 1 Å. Its energy and levels include that rearrangement. Bare: In HSE06's charge +2 the whole sheet has slid along the film, as only so small a cell allows. That is in its energy. With the passivant: In HSE06's charge +6, +5 and +4 the stack has rebonded well beyond the defect, and an atom over 5 Å away has moved by over 1 Å. Its energy and levels include that rearrangement. With the passivant: In HSE06's charge +6, +5 and +4 one of the stack's own H atoms has left its bond (O191–H204), which makes another defect. Its energy and levels include that reaction. With the passivant: In HSE06 the far atoms' potential fits the model of charge +6, +5 and +4 poorly, so its correction is less sure.", "HSE06": 0.14, "HISS": 0.36, "TASK": -0.15, "r²SCAN": -0.12}], "agreement": {"margin": 0.05, "HISS against HSE06": {"on_each_member's_sign": {"agree": 3, "disagree": 0}, "on_each_pair's_order": {"agree": 3, "disagree": 0}, "mean_difference": 0.0933, "mean_absolute_difference_as_percent_of_the_mean_size": 26.1, "mean_absolute_difference_in_changes_between_members_as_percent_of_their_mean_size": 40.7}, "TASK against HSE06": {"on_each_member's_sign": {"agree": 2, "disagree": 1}, "on_each_pair's_order": {"agree": 3, "disagree": 0}, "mean_difference": -0.503, "mean_absolute_difference_as_percent_of_the_mean_size": 56.3, "mean_absolute_difference_in_changes_between_members_as_percent_of_their_mean_size": 67.8}, "r²SCAN against HSE06": {"on_each_member's_sign": {"agree": 2, "disagree": 1}, "on_each_pair's_order": {"agree": 3, "disagree": 0}, "mean_absolute_difference_as_percent_of_the_mean_size": 35.8, "mean_absolute_difference_in_changes_between_members_as_percent_of_their_mean_size": 13.6}}}, {"quantity": "the level +5/+4 with the passivant, in eV over the valence edge of monolayer MoS₂", "methods_and_checks": ["Plane-wave PAW DFT, with waves that fade out about a cutoff of 510 eV and end at 561, the one k-point (¼, ¼, ¼) and 0.01 eV of Gaussian smearing. The meta-GGA r²SCAN and the screened hybrid HSE06 each relaxed all the atoms, at a fixed lattice. In this stack r²SCAN has rVV10 and HSE06 has D3(BJ), and the others have no dispersion. In the model that corrects for periodic images, the sheet has its bulk crystal's permittivities over one layer's spacing, and a further 0.6 Å of vacuum, with smoothed edges, parts it from the insulator on each side. That width was fitted to the far atoms' potentials in 58 charged states of such stacks with glasses, and in five with h-BN. The learned potential PET-MAD proposed the forms. Each defect is in its lowest held charge, and a group such as OH is whole unless a note says otherwise. A layer's band edges are calculated apart, in the same functional on a k-mesh, and lined up by the potential at its inner atoms. They are the bulk material's, and lack a thin layer's confinement, though a monolayer's are those of the lone sheet. A crystal's have r²SCAN's shift from spin–orbit coupling, which nothing else has, and a glass's lie in the tails of its bands. Against 10 measured activation energies of H₂'s reaction with dangling bonds and of the H's loss, with zero-point terms, HSE06 was 0.35 eV off on average (16% of their size). That missed our marks, but beat predicting no change between like cases. The others' mean misses were: HISS 0.36 eV (17%), r²SCAN 0.39 eV (18%). At the Si and Ge of a channel, its barriers counted from H₂ in the gas were on average 0.33 eV too low (21%), and its energies to free an H atom 0.48 eV too high (18%). Some of the measured barriers count from H₂ dissolved in the oxide, which could move that first error by 0.1 eV (6%) either way. Those are all in Si, SiGe, SiC or SiO₂, and no other material's, passivant's or step's energy was checked. r²SCAN's anharmonic X–H stretches were on average 2.6% from 12 measured ones, some of them on free surfaces. That failed our check, as it did no better between like cases than predicting no change. Against 10 measured levels of dangling bonds at Si and SiC under SiO₂, HSE06 was 0.58 eV off on average (28% of the gap). That failed our check, as it did no better between like cases than predicting no change. On Si its +1/0 levels were on average 0.31 eV too low (28%), and its 0/−1 levels 0.13 eV too high (12%). On SiC those of a C adatom over a second-layer C, which may not be the measured centre, were 2.01 eV too high (62%). Against 46 measured levels of main-group defects in bulk crystals, placed in the middle of such stacks' channels, HSE06 gave a value for 43, and was 0.13 eV off on average (7% of the gap). That missed our marks, but beat predicting no change between like cases. Against 24 measured levels of transition metals placed likewise, HSE06 was 0.18 eV off on average (13% of the gap). That passed our check. Against 9 measured levels in insulators, which are less surely assigned, HSE06 gave a value for 7, and was 0.54 eV off on average (8% of the insulator's calculated gap), mostly too low. That missed our marks, but beat predicting no change between like cases. Against 36 measured valence offsets at insulators, HSE06 was 0.73 eV off on average (36% of their size), mostly too low. That missed our marks, but beat predicting no change between like cases. HSE06's isotropic hyperfine couplings were a median of 22% from 9 measured ones. That missed our marks, but beat predicting no change between like cases. For amorphous Al₂O₃ on monolayer MoS₂, the HSE06 barrier for holes from MoS₂ into amorphous Al₂O₃, as a mean over its interfaces, is 2.48 eV (75%) under one laboratory's measurement, which was probably on sapphire. On amorphous Al₂O₃ on monolayer MoS₂: The disorder of so small a cell leaves a built-in field of about 0.4 V/nm in the film, in HSE06, which shifts its levels with depth."], "members": [{"member": "N", "note": "In HSE06's charge +5 the passivant has left the vacancy's neighbours, and bonds only to O115 and S43. That charge's energies and levels are those of the open vacancy with the passivant beside it. Bare: In HSE06's charge +2 the stack has rebonded well beyond the defect, and an atom over 5 Å away has moved by over 1 Å. Its energy and levels include that rearrangement. Bare: In HSE06's charge +2 the whole sheet has slid along the film, as only so small a cell allows. That is in its energy. With the passivant: In HSE06 these atoms have left their sites in the clean stack, by up to 3.3 Å: in charge +5, +4 and +3, Al90 and O115. The energies and levels of such a charge include that rearrangement. With the passivant: In charge +2 and +1 the atoms ended in different forms in HSE06 and r²SCAN, so part of their difference is one of structure. With the passivant: In HSE06's charge +5, +4, +3 and +2 the stack has rebonded well beyond the defect, and an atom over 5 Å away has moved by over 1 Å. Its energy and levels include that rearrangement. With the passivant: In HSE06's charge +5, +4, +3, +2 and +1 the whole sheet has slid along the film, as only so small a cell allows. That is in its energy. With the passivant: In HSE06's charge +2 one of the stack's own H atoms has left its bond (O191–H204), which makes another defect. Its energy and levels include that reaction. With the passivant: In HSE06 the far atoms' potential fits the model of charge +5, +4 and +3 poorly, so its correction is less sure.", "HSE06": -0.67, "HISS": -0.87, "r²SCAN": -0.99}, {"member": "NH", "note": "In HSE06 these two charges are never the lowest together. In HSE06's charge +6 the group has come apart, as H212 has left it. In HSE06's charge +6 the passivant has left the vacancy's neighbours, and bonds only to O115 and O154. That charge's energies and levels are those of the open vacancy with the passivant beside it. In HSE06's charge +5 the group has come apart, as H212 has left it. In HSE06's charge +5 the passivant has left the vacancy's neighbours, and bonds only to O115 and O154. That charge's energies and levels are those of the open vacancy with the passivant beside it. In HSE06's charge +4 the group has come apart, as H212 has left it. Bare: In HSE06's charge +2 the stack has rebonded well beyond the defect, and an atom over 5 Å away has moved by over 1 Å. Its energy and levels include that rearrangement. Bare: In HSE06's charge +2 the whole sheet has slid along the film, as only so small a cell allows. That is in its energy. With the passivant: In HSE06's charge +6, +5 and +4 the stack has rebonded well beyond the defect, and an atom over 5 Å away has moved by over 1 Å. Its energy and levels include that rearrangement. With the passivant: In HSE06's charge +6, +5 and +4 one of the stack's own H atoms has left its bond (O191–H204), which makes another defect. Its energy and levels include that reaction. With the passivant: In HSE06 the far atoms' potential fits the model of charge +6, +5 and +4 poorly, so its correction is less sure.", "HSE06": 1.19, "HISS": 1.39, "TASK": 1.01, "r²SCAN": 0.84}]}]}